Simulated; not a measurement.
{"formula": "BaGaN", "space_group": "Cm", "property": "relaxed structure and formation energy", "method": {"name": "r²SCAN", "program": "dft", "known_error": "On compounds other than oxides and halides in our tests, it missed measured formation enthalpies by 0.06 eV per atom and volumes by 1.6% on average. Its competing phases and elements may have used any of our builds. Put on one zero, their energies agreed within 0.13 meV per atom in nine of ten, but about one magnetic run in fifty ended in another state."}, "notes": ["A learned potential took the relaxation's first steps, and DFT finished it. No distortion of lower symmetry was looked for, except any that an order of spins or orbitals brings, so the crystal may be unstable against one.", "The hull is built from a list of measured and predicted phases of these elements, in the same method. Most of those were relaxed by a learned potential and then loosely by DFT, which in a few left the potential's cell as it was.", "The states at the Fermi level are averaged over about 0.1 eV.", "A label such as Ba1 counts that element's sites, in the structure's order.", "The formation energy is relative to bcc Ba, α-Ga and N₂ molecules."], "caution": "Some of these results are doubtful; see the notes after them.", "values": {"formation_energy_eV_per_atom": -0.564, "energy_above_hull_meV_per_atom": 120, "cohesive_energy_eV_per_atom": 3.79, "band_gap_eV": 0.0, "states_at_fermi_level_per_eV_per_atom": 0.34, "unenhanced_sommerfeld_coefficient_mJ_per_K2_per_mol_of_atoms": 0.8, "density_g_per_cm3": 5.1, "volume_Å3_per_atom": 24.0, "magnetic_order": "antiferromagnetic", "kind_of_order_is_decided_in_this_method": true, "net_moment_μB_per_formula_unit": 0.0, "dimensions_of_bonding": 3, "is_polar": true, "nearest_neighbours_Å": {"N–N": 1.24, "Ga–Ga": 2.5, "Ba–N": 2.73}, "neighbours": {"Ba1": "5 N (1 at 2.73, 2 at 2.89 and 2 at 3.03 Å) and 6 Ga (4 at 3.62, 1 at 3.63 and 1 at 3.65 Å)", "Ba2": "4 N (1 at 2.83, 2 at 2.94 and 1 at 3.01 Å) and 6 Ga (2 at 3.55, 3 at 3.56 and 1 at 3.58 Å)", "Ga1": "3 Ga (2 at 2.50 and 1 at 2.52 Å) and 6 Ba (3 at 3.56, 2 at 3.62 and 1 at 3.63 Å)", "Ga2": "3 Ga (2 at 2.50 and 1 at 2.52 Å) and 6 Ba at 3.55 to 3.65 Å", "N1": "1 N at 1.24 Å and 4 Ba (1 at 2.73, 1 at 2.83 and 2 at 2.89 Å)", "N2": "1 N at 1.24 Å and 5 Ba (2 at 2.94, 1 at 3.01 and 2 at 3.03 Å)"}, "shortest_distances_of_other_pairs_Å": {"Ba–Ba": 3.77}, "lowest_mixture_of_other_formulas": [{"formula": "Ba3Ga2N4", "space_group": "Pnna", "share_of_atoms": 0.75, "formation_energy_eV_per_atom": -0.719, "structure_is_from": "the Materials Project"}, {"formula": "BaGa2", "space_group": "P6/mmm", "share_of_atoms": 0.25, "formation_energy_eV_per_atom": -0.577, "structure_is_from": "the Materials Project"}], "energy_above_that_mixture_meV_per_atom": 120}, "structure": {"cell": {"a": 7.561, "b": 4.308, "c": 8.878, "beta": 95.16}, "sites": [["Ba", "2a", 0, 0, 0], ["Ba", "2a", 0.0625, 0, 0.583], ["Ga", "2a", 0.363, 0, 0.2964], ["Ga", "2a", 0.6963, 0, 0.2969], ["N", "2a", 0.2986, 0, 0.8493], ["N", "2a", 0.4195, 0, 0.7629]], "relaxed_in": "r²SCAN", "before_relaxation": {"source": "a calculated one from the Alexandria database", "space_group": "Cm", "cell": {"a": 7.641, "b": 4.356, "c": 8.92, "beta": 94.38}, "sites": [["Ba", "2a", 0, 0, 0], ["Ba", "2a", 0.0516, 0, 0.5741], ["Ga", "2a", 0.3579, 0, 0.2913], ["Ga", "2a", 0.689, 0, 0.2918], ["N", "2a", 0.2905, 0, 0.8413], ["N", "2a", 0.4131, 0, 0.7591]]}}, "notes_on_the_results": {"notes": ["Through its 5 N, Ba1 shares a face with 1 Ba, edges with 4 Ba, and corners with 6 Ba (Ba–N–Ba 101 to 147°). Through its 4 N, Ba2 shares a face with 1 Ba, edges with 2 Ba, and corners with 8 Ba (Ba–N–Ba 94 to 147°). That count leaves out Ga.", "Another structure of this formula, one from Alexandria in space group C2/m, lies 66 meV per atom below the crystal. That structure has a formation energy of −0.630 eV per atom and 23.6 Å³ per atom, and is listed with 6 atoms in its primitive cell. On its own mesh of k-points, that structure's gap is zero in r²SCAN (a full calculation may find another magnetic order, and a gap that differs by about 1 eV).", "Only some starts reach its moments, and DFT often gives such a metal moments that the real one lacks, so this one's may not be real."]}, "run_times": {"relaxation_and_ground_state": ["The learned potential PET-MAD, first guess at the structure, which DFT may not use (6 atoms): 11 s on 4 vCPUs (AMD EPYC).", "r²SCAN single point, 8 runs (6 atoms): from 7 s (243 k-points, light settings) to 62 s (720 k-points) on 4 vCPUs, summing to 4.1 min.", "r²SCAN single point, 8 runs (spin-polarised): from 13 s (12 atoms, 120 k-points, light settings) to 41 s (12 atoms, 384 k-points) on 16 vCPUs (Intel Xeon), summing to 3.3 min.", "r²SCAN relaxation, 5 runs: from 13 s (6 atoms, 288 k-points, 5 steps) to 64 s (6 atoms, 288 k-points, spin-polarised, 7 steps) on 16 vCPUs, summing to 2.9 min.", "r²SCAN single point with band energies (12 atoms, 384 k-points, bands at 228 k-points, spin-polarised): 60 s on 16 vCPUs (AMD EPYC).", "Together these used 2.2 vCPU-hours."]}}